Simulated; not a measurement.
{"formula": "Sc2Mg", "space_group": "C2/m", "property": "relaxed structure and formation energy", "method": {"name": "r²SCAN", "program": "dft", "known_error": "On alloys and other crystals with few anions or none in our tests, it missed measured formation enthalpies by 0.05 eV per atom and volumes by 1.5% on average. Its competing phases and elements may have used any of our builds. Put on one zero, their energies agreed within 0.13 meV per atom in nine of ten, but about one magnetic run in fifty ended in another state."}, "notes": ["A learned potential took the relaxation's first steps, and DFT finished it. No distortion of lower symmetry was looked for, except any that an order of spins or orbitals brings, so the crystal may be unstable against one.", "The hull is built from a list of measured and predicted phases of these elements, in the same method. Most of those were relaxed by a learned potential and then loosely by DFT, which in a few left the potential's cell as it was.", "In our tests the cohesive energies of 22 transition metals missed by 0.4 eV per atom on average, and a compound carries its elements' errors in proportion.", "The states at the Fermi level are averaged over about 0.1 eV.", "A label such as Sc1 counts that element's sites, in the structure's order.", "The formation energy is relative to hcp Sc (ferromagnetic in r²SCAN, unlike the real metal; the moments lower that metal by about 40 meV per Sc atom) and hcp Mg.", "The relaxed crystal is itself among the listed phases, one from the Materials Project.", "r²SCAN can give a metal moments that are too large, or that the real one lacks, and can choose the wrong order."], "values": {"formation_energy_eV_per_atom": -0.001, "energy_above_hull_meV_per_atom": 27, "cohesive_energy_eV_per_atom": 3.26, "band_gap_eV": 0.0, "states_at_fermi_level_per_eV_per_atom": 0.8, "unenhanced_sommerfeld_coefficient_mJ_per_K2_per_mol_of_atoms": 1.88, "density_g_per_cm3": 2.6, "volume_Å3_per_atom": 24.3, "magnetic_order": "antiferromagnetic", "kind_of_order_is_decided_in_this_method": true, "net_moment_μB_per_formula_unit": 0.0, "dimensions_of_bonding": 3, "is_polar": false, "nearest_neighbours_Å": {"Sc–Sc": 3.17, "Mg–Mg": 3.22}, "neighbours": {"Sc1": "8 Sc at 3.18 to 3.26 Å and 4 Mg (2 at 3.26 and 2 at 3.28 Å) [anticuboctahedron]", "Sc2": "9 Sc at 3.17 to 3.26 Å and 3 Mg (1 at 3.24 and 2 at 3.30 Å) [anticuboctahedron]", "Mg": "5 Mg (2 at 3.22 and 3 at 3.26 Å) and 7 Sc at 3.24 to 3.30 Å [anticuboctahedron]"}, "lowest_mixture_of_other_formulas": [{"formula": "Sc4Mg3", "space_group": "I4/mmm", "share_of_atoms": 0.778, "formation_energy_eV_per_atom": -0.036, "structure_is_from": "Alexandria"}, {"formula": "Sc", "share_of_atoms": 0.222}], "energy_above_that_mixture_meV_per_atom": 27}, "structure": {"cell": {"a": 11.967, "b": 3.259, "c": 7.723, "beta": 104.53}, "sites": [["Sc", "4i", 0.0261, 0, 0.3077], ["Sc", "4i", 0.3043, 0, 0.3647], ["Mg", "4i", 0.3609, 0, 0.9757]], "relaxed_in": "r²SCAN", "before_relaxation": {"source": "a calculated one from the Alexandria database", "space_group": "C2/m", "cell": {"a": 11.907, "b": 3.257, "c": 7.673, "beta": 104.27}, "sites": [["Sc", "4i", 0.025, 0, 0.308], ["Sc", "4i", 0.3036, 0, 0.3662], ["Mg", "4i", 0.3604, 0, 0.9745]]}}, "notes_on_the_results": {"notes": ["Another structure of this formula, one from the Materials Project in space group Cmcm, lies 21 meV per atom below the crystal. That structure has a formation energy of −0.022 eV per atom and 23.9 Å³ per atom, and is listed with 6 atoms in its primitive cell. On its own mesh of k-points, that structure's gap is zero in r²SCAN."]}, "run_times": {"relaxation_and_ground_state": ["The learned potential PET-MAD, first guess at the structure, which DFT may not use (6 atoms): 14 s on 4 vCPUs (AMD EPYC).", "r²SCAN single point, 7 runs (6 atoms): from 12 s (240 k-points, light settings) to 63 s (240 k-points, spin-polarised, light settings) on 4 vCPUs (Intel Xeon), summing to 3.8 min.", "r²SCAN single point, 11 runs (spin-polarised): from 15 s (12 atoms, 135 k-points, light settings) to 84 s (24 atoms, 60 k-points, light settings) on 16 vCPUs, summing to 8.4 min.", "r²SCAN relaxation, 2 runs (spin-polarised): 16 s (6 atoms, 288 k-points, 5 steps) and 41 s (12 atoms, 140 k-points, 6 steps) on 16 vCPUs.", "r²SCAN single point, 3 runs (12 atoms, spin-polarised, light settings): from 69 s (144 k-points) to 3.8 min (120 k-points) on 16 vCPUs, summing to 7.7 min.", "r²SCAN single point with band energies (12 atoms, 384 k-points, bands at 246 k-points, spin-polarised): 83 s on 16 vCPUs (Intel Xeon).", "Together these used 5.2 vCPU-hours."]}}